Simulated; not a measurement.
{"formula": "ZnMnS2", "space_group": "P3m1", "property": "band gap and magnetic moments under pressure", "method": {"name": "r²SCAN, from cells of slightly less and more volume with the shape and atoms relaxed, at 0 K", "program": "dft", "known_error": "In our tests of r²SCAN on nine mostly stiff crystals without moments, the gap's dE/d ln V was on average 1.0 eV from the measured one and its dE/dP 7 meV per GPa, though a soft crystal's error per GPa can be many times that, and those tests say nothing of a magnet's slopes."}, "notes": ["The remaining notes are on the crystal's structure and ground state.", "r²SCAN can choose the wrong magnetic order, or give one to a crystal that really has none."], "caution": "Some of these results are doubtful; see the notes after them.", "structure": {"cell": {"a": 3.851, "c": 6.393}, "sites": [["Zn", "1a", 0, 0, 0], ["Mn", "1b", "1/3", "2/3", 0.4988], ["S", "1a", 0, 0, 0.6338], ["S", "1b", "1/3", "2/3", 0.1204]], "relaxed_in": "r²SCAN", "starting_structure": "a calculated one from the Materials Project"}, "values": {"gap_slope_with_pressure_meV_per_GPa": null, "gap_slope_with_log_volume_eV": null, "least_direct_gap_slope_with_log_volume_eV": null, "log_moment_slope_with_log_volume": 0.19, "hydrostatic_bulk_modulus_GPa": 68.0}, "ground_state": {"method": "r²SCAN", "program": "dft", "energy_above_hull_meV_per_atom": 17, "band_gap_eV": 2.39, "magnetic_order": "antiferromagnetic"}, "notes_on_the_results": {"notes": ["With 2% less and more volume (steps of 0.02 in ln V), and the shape and atoms relaxed, in the same magnetic order, the pressure changes by +1.41 and −1.31 GPa, which is a bulk modulus of 68.0 GPa. Each 1% of volume changes a by 0.37% and c by 0.26%.", "The r²SCAN gap changes by −62 meV when squeezed and by −38 meV when stretched. Those make no single slope. The squeezed side alone gives a dE/d ln V of 3.10 eV and the stretched side −1.89, and neither counts as a result.", "The least direct gap changes by +46 meV when squeezed and by −56 meV when stretched. Those make no single slope. The squeezed side alone gives a dE/d ln V of −2.29 eV and the stretched side −2.80, and neither counts as a result.", "The integral of the spin density's size, which is 1.18 μB per atom, changes by −0.39% when squeezed and by +0.37% when stretched, so d ln m/d ln V is 0.19.", "The remaining notes are on the crystal's structure and ground state.", "A non-collinear magnetic order, of which none was calculated, is likely to be lower.", "In its magnetic order, a distortion strains the crystal by up to 0.2% and shifts atoms by up to 0.02 Å, which is averaged out in the structure that is given.", "Without a U, the gap in r²SCAN of a compound with moments on an open d shell can be several times too narrow."]}, "run_times": {"this_property": ["r²SCAN relaxation in a fixed cell, 7 runs (16 atoms, 108 k-points, spin-polarised): from 22 s (1 step) to 58 s (4 steps) on 16 vCPUs (AMD EPYC), summing to 4.2 min.", "r²SCAN single point with band energies, 3 runs (16 atoms, 108 k-points, spin-polarised): from 31 s (bands at 56 k-points) to 42 s (bands at 57 k-points) on 16 vCPUs (AMD EPYC), summing to 1.9 min.", "Together these used 97 vCPU-minutes."]}}